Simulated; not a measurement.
{"formula": "KBePuSe3", "space_group": "P2_1/m", "property": "orbital make-up of the electronic states", "method": {"name": "r²SCAN+rVV10, with Löwdin's projections of the states", "program": "our DFT code", "known_error": "In our tests on 61 crystals, our DFT code and VASP agreed within 0.05 eV on a centre and 1 point on a share nine times in ten, but another choice of orbitals often changes a share by 10 to 60% of itself, and typically moves a centre by 0.1 eV, or by 0.3 for an early metal's d and 0.7 for a metal's p."}, "notes": ["Our DFT code projects the states on free atoms' orbitals, made orthogonal by Löwdin's method, and our own script averages over energy, so counts and shares are approximate.", "A shell's centre is the mean energy of the middle 80% of its filled states, over all its element's atoms, and its marks are the means around their 10% and 90% points. Its count includes its share of the bonds, so a formally empty shell has one too.", "Energies are from the valence-band top, and states are counted down to −12 eV, or −17 for K 3p, Pu 6d and Se 4p. A shell may have gaps between its marks, so its centre is a mean and needn't be a level. Weight in a distant band can pull a mark far out, and the centre too.", "In reality the 5f states of Pu are much changed by spin–orbit coupling and by correlation, which are left out, so their figures are only a rough guide.", "The shares of the highest filled and the lowest empty state are means over any states that are degenerate with them. Those within 0.3 eV can differ, since a flatter band nearby can outweigh that state.", "The rest of the states lies in shells that aren't named, such as most elements' outer s, or in no orbital, as between the atoms. Most metals' empty p shells aren't projected on, so their neighbours' counts and shares take in part of that weight.", "The d shell of Pu is wide enough to take in part of the neighbours' states, so its weight in the filled states can be too high.", "These states are calculated without spin–orbit coupling, which would split Se 4p.", "The remaining notes are on the crystal's structure and ground state.", "A partly filled 5f shell has several states in r²SCAN, and a calculation can end in one that is up to 0.1 eV per atom above the lowest, with another gap and another ranking of the magnetic orders.", "r²SCAN puts the filled 5f levels of plutonium too high and the empty ones too low, so the real gap may be much wider than r²SCAN's.", "r²SCAN+rVV10 can choose the wrong magnetic order, or give one to a crystal that really has none."], "caution": "The crystal's structure or ground state is in some doubt; see the notes after the results.", "structure": {"cell": {"a": 9.231, "b": 4.04, "c": 9.243, "beta": 104.86}, "sites": [["K", "2e", 0.1919, 0.25, 0.2294], ["Be", "2e", 0.0736, 0.25, 0.6046], ["Pu", "2e", 0.6675, 0.25, 0.1536], ["Se", "2e", 0.1063, 0.25, 0.8471], ["Se", "2e", 0.5504, 0.25, 0.8312], ["Se", "2e", 0.8309, 0.25, 0.4779]], "relaxed_in": "r²SCAN+rVV10", "starting_structure": "a calculated one from the Alexandria database"}, "values": {"filled_shells": {"K 3p": {"electrons_per_atom": 6.0, "centre_eV": -14.24, "lower_mark_eV": -14.4, "upper_mark_eV": -14.0}, "Pu 6d": {"electrons_per_atom": 2.0, "centre_eV": null, "lower_mark_eV": null, "upper_mark_eV": -2.0}, "Pu 5f": {"electrons_per_atom": 5.3, "centre_eV": -0.73, "lower_mark_eV": -2.0, "upper_mark_eV": -0.1}, "Se 4p": {"electrons_per_atom": 4.6, "centre_eV": -2.81, "lower_mark_eV": -4.7, "upper_mark_eV": -1.7}}, "shares_within_0.3_eV_of_the_valence_band_top_percent": {"Pu 5f": 92, "Se 4p": 6, "Pu 6d": 1, "the rest": 1}, "shares_within_0.3_eV_of_the_conduction_band_bottom_percent": {"Pu 5f": 89, "Se 4p": 5, "Pu 6d": 4, "the rest": 2}, "shares_of_the_highest_filled_state_percent": {"Pu 5f": 86, "Se 4p": 12, "Pu 6d": 1, "the rest": 1}, "shares_of_the_lowest_empty_state_percent": {"Pu 5f": 95, "Pu 6d": 2, "Se 4p": 1, "the rest": 2}, "other_spins_edge_below_the_valence_band_top_eV": 1.24, "other_spins_edge_above_the_conduction_band_bottom_eV": 1.14, "top_and_bottom_have_opposite_spins": false}, "ground_state": {"method": "r²SCAN+rVV10", "program": "our DFT code", "energy_above_hull_meV_per_atom": 79, "magnetic_order": "ferromagnetic", "kind_of_order_is_decided_in_this_method": false}, "notes_on_the_results": {"notes": ["Part of Pu 6d lies far down, among the s bands, which pull its lower mark down to −12.8 eV, and can pull its centre too, which comes out at −4.54 eV, so neither is given as a value.", "The highest energy at which K 3p holds most of the states is −13.99 eV, with no empty range between that and the next filled states.", "The remaining notes are on the crystal's structure and ground state.", "The ground state's moments on plutonium are the spins alone, without the orbital moments that spin–orbit coupling brings. The real moments on plutonium, and their order, may be quite different, or they may vanish.", "The magnetic order is undecided, since the lowest states are too close to rank with confidence."]}, "run_times": {"this_property": ["Our DFT code, r²SCAN+rVV10 single point with density of states (12 atoms, 112 k-points, 686-point k-mesh for the density of states, spin-polarised): 3.6 min on 16 vCPUs (Intel Xeon)."]}}